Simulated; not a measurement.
{"material": "BiTeCl on SnS₂", "family": "stacked monolayers of unlike semiconductors", "design": {"first": "SnS2", "second": "BiTeCl"}, "what": "The band offsets of one monolayer on another. The barrier for an electron is the second sheet's conduction edge less the first's, and for a hole the first's valence edge less the second's. Where a sheet's two faces are of different elements, the one named last faces the other sheet. A polar sheet's free structure may be given either way up. No sheet's stability was tested. Structures are Cartesian, in Å.", "method": "The programs are VASP 6.6.1 (our patched build r9) and our DFT code, both without spin polarisation. Each free sheet is relaxed in r²SCAN+rVV10 in VASP, within its structure type, after a rough relaxation in PBEsol. Its band edges against the vacuum are from HSE06 in VASP, plus a shift by spin–orbit coupling. Its r²SCAN edges, which are given for comparison, are also VASP's, without the coupling. For SnS₂, the spin–orbit shift is from r²SCAN in VASP. For BiTeCl, the spin–orbit shift is the difference between HSE06's bands with and without the coupling, in our DFT code. That sheet's bands are then interpolated onto a finer k-mesh, with the help of r²SCAN's bands with the coupling, also from our DFT code. The rise in the vacuum level across BiTeCl is from HSE06 in VASP, plus what the coupling adds to it in our DFT code's HSE06. A slightly strained common cell gives the spacing, the binding and the dipole that joining makes, which is added to the offsets. The stack is relaxed in r²SCAN+rVV10 in VASP, with no dipole correction. Its binding and dipole are from single points in r²SCAN+rVV10 in our DFT code, with a dipole correction and without spin–orbit coupling. The common cell stands for a twisted or incommensurate stack, on which the spacing and binding depend. The sheets' mixing of states and screening of each other are left out, as are excitons, and an alloy is one ordered cell. The check against measurements used only VASP, with spin–orbit shifts from r²SCAN, so the steps in our DFT code are untested against measurement.", "check_against_measurements": {"summary": "No barrier for electrons was scored against a measurement in this family. Five between dichalcogenides of Mo, W or Pt were missed by 0.07 eV on average (Baranowski 2017, Li 2021, Catanzaro 2023, Zhao 2024, Zhang 2025). The one that was found for another sheet, from MoS₂ into BN, is converted from two measurements for holes that disagree (Xing 2020, Huberich 2026), and the calculation is 1.3 eV under their mean. The barrier for holes failed its check, mostly through doubtful measurements that it missed by up to 2.8 eV, as from WSe₂ into SnS₂ (Zribi 2019). It was 0.4 to 0.5 eV too small into BN from three dichalcogenides (Ulstrup 2019, Sushko 2020, Magorrian 2022), and 0.4 too large from MoSe₂ into PbI₂ (Xiao 2020). From WS₂ into GaS it is 0.97 eV, against 0.58 for stoichiometric GaS and 0.92 for a sulphur-poor film (Lu 2021). The least change below is a guess from those misses. No binding energy was checked.", "properties": {"barrier for electrons": {"bar": "unchecked", "least_change_taken_as_resolved": "0.6 eV"}}, "failed": {"barrier for holes": "an error in a change of 1.12 eV, against a bar of 0.35 and 1.07 for predicting no change, mostly through three doubtful measurements among nine"}}, "caution": "Some of these results are doubtful; see the notes after them.", "first": {"name": "SnS2", "formula": "SnS2", "structure_type": "octahedra, like CdI₂", "edges_against_the_facing_vacuum_eV": {"r2SCAN": {"valence": -7.094, "conduction": -5.125}, "HSE06": {"valence": -7.396, "conduction": -4.936}, "HSE06_with_spin_orbit_shift": {"valence": -7.391, "conduction": -4.934}}, "edges_in_this_cell's_zone": ["0.28 Å⁻¹ from Γ", "M"], "gap_eV": 2.457, "least_direct_gap_eV": 2.74, "vacuum_rise_from_far_to_facing_side_eV": 0.0, "before_relaxing": {"symbols": ["S", "Sn", "S"], "cell": [[3.4892, 0.0, 0.0], [-1.7446, 3.021736, 0.0], [0.0, 0.0, 16.753491]], "positions": [[-0.0, 2.014491, 7.0], [0.0, 0.0, 8.376745], [1.7446, 1.007245, 9.753491]]}, "relaxed": {"symbols": ["S", "Sn", "S"], "cell": [[3.656027, 0.0, 0.0], [-1.828014, 3.166213, 0.0], [0.0, 0.0, 16.933342]], "positions": [[-0.0, 2.110808, 7.0], [-0.0, 0.0, 8.466671], [1.828014, 1.055404, 9.933342]]}}, "second": {"name": "BiTeCl", "formula": "BiTeCl", "structure_type": "octahedra, like CdI₂", "edges_against_the_facing_vacuum_eV": {"r2SCAN": {"valence": -7.133, "conduction": -4.96}, "HSE06": {"valence": -7.416, "conduction": -4.944}, "HSE06_with_spin_orbit_shift": {"valence": -7.183, "conduction": -5.846}}, "edges_in_this_cell's_zone": ["Γ", "Γ"], "gap_eV": 1.337, "least_direct_gap_eV": 1.337, "vacuum_rise_from_far_to_facing_side_eV": 1.3, "before_relaxing": {"symbols": ["Cl", "Bi", "Te"], "cell": [[3.7752, 0.0, 0.0], [-1.8876, 3.269419, 0.0], [0.0, 0.0, 17.550974]], "positions": [[0.0, 2.179613, 7.0], [0.0, 0.0, 8.489593], [1.8876, 1.089806, 10.550974]]}, "relaxed": {"symbols": ["Cl", "Bi", "Te"], "cell": [[4.247868, 0.0, 0.0], [-2.123934, 3.678762, 0.0], [0.0, 0.0, 17.38931]], "positions": [[-0.0, 2.452508, 7.0], [-0.0, 0.0, 8.623537], [2.123934, 1.226254, 10.38931]]}}, "alignment": "type I, with both carriers lowest in BiTeCl", "barriers_from_first_into_second_eV": {"electron": -0.929, "hole": -0.191}, "stack": {"principal_strains": [[0.0031, 0.0031], [-0.0031, -0.0031]], "spacing_A": 3.32, "rigid_binding_meV_per_A2": 9.68, "rise_of_second_sheet_by_the_dipole_eV": -0.017, "before_relaxing": {"symbols": ["S", "Sn", "S", "S", "Sn", "S", "S", "Sn", "S", "S", "Sn", "S", "Cl", "Bi", "Te", "Cl", "Bi", "Te", "Cl", "Bi", "Te"], "cell": [[7.334824, 0.0, 0.0], [-3.667412, 6.352145, 0.0], [0.0, 0.0, 23.661652]], "positions": [[0.0, 2.117381, 7.0], [0.0, 0.0, 8.466671], [1.833707, 1.05869, 9.933342], [-1.833706, 5.293453, 7.0], [-1.833706, 3.176072, 8.466671], [1e-06, 4.234763, 9.933342], [3.667412, 2.117381, 7.0], [3.667412, 0.0, 8.466671], [5.501119, 1.05869, 9.933342], [1.833706, 5.293453, 7.0], [1.833706, 3.176072, 8.466671], [3.667413, 4.234763, 9.933342], [2.754941, 0.17, 13.272342], [3.977412, 2.287382, 14.895879], [1.532471, 2.287382, 16.661652], [-0.912471, 2.287382, 13.272342], [0.31, 4.404763, 14.895879], [-2.134941, 4.404763, 16.661652], [2.754941, 4.404763, 13.272342], [0.31, 0.17, 14.895879], [5.199883, 0.17, 16.661652]]}, "relaxed": {"symbols": ["S", "Sn", "S", "S", "Sn", "S", "S", "Sn", "S", "S", "Sn", "S", "Cl", "Bi", "Te", "Cl", "Bi", "Te", "Cl", "Bi", "Te"], "cell": [[7.334824, 0.0, 0.0], [-3.667412, 6.352145, 0.0], [0.0, 0.0, 23.638974]], "positions": [[-0.00208, 2.118288, 7.0004], [2.6e-05, 0.000326, 8.461028], [1.827978, 1.064064, 9.922681], [-1.831541, 5.294612, 7.000173], [5.501215, 3.176041, 8.462407], [0.001942, 4.236327, 9.930374], [3.667237, 2.116351, 7.0], [3.668028, -0.000276, 8.463652], [5.497025, 1.053221, 9.925781], [1.833985, 5.292291, 7.000416], [1.833228, 3.175677, 8.462053], [3.676049, 4.232997, 9.916608], [2.759104, 0.165424, 13.241817], [3.977576, 2.286298, 14.868816], [1.53302, 2.286505, 16.638636], [-0.909645, 2.292406, 13.239577], [0.310123, 4.405185, 14.864448], [-2.135985, 4.404588, 16.638911], [2.746365, 4.405976, 13.248826], [0.309798, 0.170161, 14.868284], [5.200676, 0.170694, 16.638974]]}}, "notes_on_the_results": {"warnings": ["One barrier is too near zero for this method to settle the type of alignment."]}, "run_times": ["HSE06 bands of a free sheet in our DFT code, on 12×12 k-points (3 atoms): 20 s on 16 vCPUs (Intel Xeon).", "HSE06 bands of a free sheet with spin–orbit coupling in our DFT code, on 12×12 k-points (3 atoms): 348 s on 16 vCPUs (Intel Xeon).", "r²SCAN bands of a free sheet with spin–orbit coupling in our DFT code, on 24×24 k-points (3 atoms): 67 s on 16 vCPUs (AMD EPYC).", "single point in r²SCAN+rVV10, in our DFT code, 3 runs (9 to 21 atoms): 6 to 15 s each on 8 vCPUs (AMD EPYC)."]}